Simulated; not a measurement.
{"formula": "HfTi2Ni2", "space_group": "P4/mbm", "property": "Bader charges", "method": {"name": "r²SCAN, with Bader's analysis of the density", "program": "our DFT code", "known_error": "In our tests on over 100 crystals, our DFT code's and VASP's mean charges of an element differed by 0.01 e in the median, and by about 0.3 e at most, in perchlorates, where our DFT code's match a calculation with all the electrons."}, "notes": ["A Bader charge is not an oxidation state: in a salt it's usually smaller, and in an alloy it also counts how the atoms share the space.", "Our own script averages the atoms' charges, and gives any maximum of the density on a bond between two like atoms of a non-metal or metalloid to those atoms.", "Electrons between the atoms, as in an electride, count as an atom's unless the density has a maximum there.", "The values leave out spin–orbit coupling."], "structure": {"cell": {"a": 7.059, "c": 3.04}, "sites": [["Hf", "2a", 0, 0, 0], ["Ti", "4h", 0.1637, 0.6637, 0.5], ["Ni", "4g", 0.374, 0.874, 0]], "relaxed_in": "r²SCAN", "starting_structure": "a calculated one from the Alexandria database"}, "values": {"mean_charges_e": {"Hf": 0.68, "Ti": 1.23, "Ni": -1.57}, "mean_basin_volumes_Å3": {"Hf": 18.0, "Ti": 10.9, "Ni": 18.0}}, "ground_state": {"method": "r²SCAN", "program": "our DFT code", "energy_above_hull_meV_per_atom": 88, "magnetic_order": "none"}, "run_times": {"this_property": ["Our DFT code, r²SCAN single point with Bader charges (10 atoms, 550 k-points): 42 s on 4 vCPUs (Intel Xeon)."]}}